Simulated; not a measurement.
{"formula": "Ac3Ni2MnO9", "space_group": "P-3m1", "property": "orbital make-up of the electronic states", "method": {"name": "r²SCAN+U (U = 2.4 eV on Ni and 1.7 eV on Mn), with Löwdin's projections of the states", "program": "our DFT code", "known_error": "In our tests on eleven compounds of Cr to Ni, VASP's U, which acts on other orbitals than our DFT code's, gave the d states 1 to 9 points more of the valence edge, in one made the lowest empty state another band's, and moved the d states' centre up by up to 0.4 eV and the anion's p down by up to 0.6 in the five where those were compared, while another choice of orbitals often changes a share by 10 to 60% of itself."}, "notes": ["Our DFT code projects the states on free atoms' orbitals, made orthogonal by Löwdin's method, and our own script averages over energy, so counts and shares are approximate.", "A shell's centre is the mean energy of the middle 80% of its filled states, over all its element's atoms, and its marks are the means around their 10% and 90% points. Its count includes its share of the bonds, so a formally empty shell has one too.", "What a shell has below the lowest energy that is counted, as in the 2s bands of N, O and F, is left out, so its count can be short.", "Energies are from the Fermi level, and states are counted down to −12 eV. A shell may have gaps between its marks, so its centre is a mean and needn't be a level. Weight in a distant band can pull a mark far out, and the centre too.", "The U lowers the filled states of the shell that it acts on and raises the empty ones, so these figures depend on its size.", "Densities of states are of both spins, and are converged to about 5%, except beside narrow peaks and in dips. Those at the Fermi level are averaged over about 0.1 eV, so beside a steep edge they take in its tail.", "The rest of the states lies in shells that aren't named, such as most elements' outer s, or in no orbital, as between the atoms. Most metals' empty p shells aren't projected on, so their neighbours' counts and shares take in part of that weight.", "The d shell of Ac is wide enough to take in part of the neighbours' states, so its weight in the filled states and at the Fermi level can be too high.", "The f shell of Ac is empty in the free atom, so its count is mixed in from other states, and its weight in the filled states and at the Fermi level depends much on the projection.", "The values leave out spin–orbit coupling.", "The remaining notes are on the crystal's structure and ground state.", "r²SCAN+U can choose the wrong magnetic order, or give one to a crystal that really has none."], "caution": "The crystal's structure or ground state is in some doubt; see the notes after the results.", "values": {"filled_shells": {"Ni 3d": {"electrons_per_atom": 8.1, "centre_eV": -3.73, "lower_mark_eV": -6.0, "upper_mark_eV": -1.5}, "Mn 3d": {"electrons_per_atom": 4.8, "centre_eV": -4.51, "lower_mark_eV": -6.2, "upper_mark_eV": -1.7}, "Ac 6d": {"electrons_per_atom": 1.0, "centre_eV": -3.47, "lower_mark_eV": -5.6, "upper_mark_eV": -1.7}, "Ac 5f": {"electrons_per_atom": 0.4, "centre_eV": -3.14, "lower_mark_eV": -5.9, "upper_mark_eV": -1.4}, "O 2p": {"electrons_per_atom": 4.9, "centre_eV": -3.06, "lower_mark_eV": -5.7, "upper_mark_eV": -1.3}}, "states_at_the_fermi_level_per_eV_per_atom": 0.068, "mean_states_per_eV_per_atom_in_ranges_from_the_fermi_level": {"−1.5 to 0 eV": 0.45, "−0.3 to 0 eV": 0.059, "0 to 0.3 eV": 0.13, "0 to 1.5 eV": 0.046}, "shares_at_the_fermi_level_percent": {"O 2p": 67, "Ni 3d": 21, "Mn 3d": 7, "the rest": 4}, "states_at_the_fermi_level_per_eV_per_atom_of_its_element": {"Ni 3d": 0.11, "Mn 3d": 0.075, "Ac 6d": 0.001, "Ac 5f": 0.001, "O 2p": 0.077}}, "structure": {"cell": {"a": 5.541, "c": 6.801}, "sites": [["Ni", "2d", "1/3", "2/3", 0.3316], ["Mn", "1a", 0, 0, 0], ["Ac", "1b", 0, 0, 0.5], ["Ac", "2d", "1/3", "2/3", 0.8274], ["O", "3f", 0.5, 0, 0.5], ["O", "6i", 0.1625, 0.8375, 0.1619]], "relaxed_in": "r²SCAN+U (U = 2.4 eV on Ni and 1.7 eV on Mn)", "starting_structure": "a calculated one from the Alexandria database"}, "ground_state": {"method": "r²SCAN+U", "program": "our DFT code", "energy_above_hull_meV_per_atom": 9, "magnetic_order": "ferromagnetic"}, "notes_on_the_results": {"notes": ["Within 1.5 eV of the Fermi level the density of states, per eV and atom and averaged over about 0.1 eV, is highest (1.68) at −1.35 eV. It stays above half of that from −2.53 to −1.12 eV, which reaches beyond those 1.5 eV. Unaveraged, it is under 0.002, as in a gap or a very light band, from about +0.57 to +1.37 eV.", "The remaining notes are on the crystal's structure and ground state.", "The electrons with a U may settle in several states, and this is the lowest that a search found in this cell.", "The crystal comes out as a metal with its U, which suits insulators: a U favours moments, and an order of charges or orbitals that would open a gap can be missed."]}, "run_times": {"this_property": ["Our DFT code, r²SCAN+U single point with density of states (15 atoms, 320 k-points, 1,960-point k-mesh for the density of states, spin-polarised): 73 s on 16 vCPUs (Intel Xeon)."]}}